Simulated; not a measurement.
{"material": "amorphous SiO₂/largely crystalline HfO₂ with an oxide layer of 75% Nb and 25% Te", "family": "dipole layers between amorphous silica and largely crystalline hafnia", "design": {"dopant": "Te", "codopant": "Nb", "share": 75}, "added_cations_1e14_per_cm2": {"Nb": 5.44, "Te": 1.81}, "method": "Learned potentials made this structure. NEP89 quenched the two films, and PET-MAD relaxed them, and then, with every mass set to 25 u, melted the middle of the stack at 5000 K, held it at 3200 K for 4.5 ps, cooled it to 1400 K in 9 ps and then to 100 K, and relaxed it. r²SCAN at 500 eV (PAW, Γ point, dipole correction) then relaxed it for up to 12 steps, towards 0.12 eV/Å. Atoms tagged 0 stayed where the potentials put them, and those tagged 2 moved as one body. The undoped stacks' and crystalline oxides' values were calculated beforehand in the DFT code, with the same PAW files. A threshold shift is the vacuum step of a blank, which is the same stack with a layer of HfO₂, less this stack's.", "check_against_measurements": "This method missed its check: for six elements, differences between mean shifts were 0.32 V off, where 0.25 was allowed and predicting no change gives 0.44. That supports a large change's direction, and not its size. The other quantities are unchecked. No measured shift was compared for Nb. No measured shift was compared for Te.", "limits": "There is no silicon channel, gate metal or fixed charge, and the layer was put at the interface by hand. The potentials have no explicit long-range electrostatics. PET-MAD's energies favour large dipoles more than r²SCAN's do, so it probably exaggerates differences between layers. The slab's free faces can set its gap. The melt's height is fixed by an assumed volume for each oxide, which the added thickness mostly repeats.", "note": "This is one small glass. Its step scatters from glass to glass by 0.6 to 1.2 V, depending on the layer, so only the mean of many is a prediction. A state's shares are as the DFT code divides it among the atoms, and another division would give other shares.", "zero_of_the_shifts": "The blank only adds HfO₂ to HfO₂, which should shift nothing, yet its vacuum step lies 0.26 ± 0.05 V from that of the stack with no layer, for an unknown cause. So the zero of these shifts is unsure by about that much, and those from the blank were mostly more negative than the measured ones.", "threshold_shift_of_all_cells_V": {"mean": -0.487, "standard_error": 0.064, "cells": 126, "mean_from_the_stack_with_no_layer": -0.21}, "r2SCAN": {"vacuum_step_hafnia_less_silica_eV": -1.256, "slab_gap_eV": 3.57, "highest_filled_state_shares": {"O": 0.95, "Si": 0.0, "Hf": 0.04, "Nb": 0.0, "Te": 0.0}, "lowest_empty_state_shares": {"O": 0.33, "Si": 0.02, "Hf": 0.01, "Nb": 0.59, "Te": 0.06}, "threshold_shift_V": -0.133, "largest_force_left_eV_per_angstrom": 0.099, "dopants": {"Nb": {"effective_coordination_number": 4.6, "oxygen_bond_angstrom": 1.905, "share_of_its_oxygens_on_Si": 0.54, "share_of_its_oxygens_on_Hf": 0.19}, "Te": {"effective_coordination_number": 3.24, "oxygen_bond_angstrom": 1.913, "share_of_its_oxygens_on_Si": 0.14, "share_of_its_oxygens_on_Hf": 0.29}}, "Si_O_Si_bridges": 40, "oxygens_on_one_Si": 16, "O_O_bonds": 0}, "structure_from_the_learned_potentials": {"cell_angstrom": [10.5, 10.5, 30.0], "elements": "O O O Si O O Si Si O O O O O O Si O O Si Si O O O Si O O Si Si Si Si O O O Si Si O O O O O O O O O Si O Si O O O O O O Si Si Si O Si O Si O Si O O Si O Si Si O O O O O O O Hf O O O Hf O O O Hf O O O O Hf Hf Hf O Hf Hf Hf O Hf Hf O Hf O Hf Hf O O O Hf Hf O O O O O Hf O O O Hf O O O Hf Hf O Hf O Hf Hf O O O O O O O O O Hf O O O O O O O O O Nb O O O Nb O O O O Te Nb Te O O O O O Nb O Nb O O O O Nb", "tags": "001010111011001110000110000011110101011110001100110011000111111100001100212122211211121222112121112111212212211112122212222121111112221122221212111111111111111111111111111", "positions_angstrom": [[1.993, 1.491, 8.932], [4.124, 2.274, 7.535], [3.468, 6.104, 10.742], [9.264, 4.665, 6.011], [0.399, 10.093, 12.147], [5.684, 2.677, 5.504], [5.089, 9.084, 9.309], [3.206, 4.541, 11.155], [8.033, 1.04, 10.225], [8.797, 4.752, 7.565], [6.574, 4.872, 8.693], [0.337, 5.805, 9.785], [2.145, 7.383, 7.995], [10.11, 0.345, 8.687], [5.927, 3.825, 11.801], [9.028, 9.221, 10.335], [3.28, 3.578, 9.849], [0.971, 0.713, 7.924], [4.201, 2.12, 5.929], [4.209, 0.537, 5.567], [8.827, 8.846, 6.02], [2.795, 9.323, 12.601], [8.689, 10.41, 9.277], [0.707, 1.694, 6.642], [6.186, 9.282, 6.0], [2.077, 8.446, 6.762], [9.853, 7.606, 6.33], [4.667, 9.713, 6.388], [6.479, 9.017, 13.113], [6.035, 2.329, 11.079], [0.468, 5.953, 14.051], [8.244, 6.452, 9.947], [0.854, 7.152, 8.96], [9.367, 5.341, 10.391], [7.365, 2.613, 7.634], [6.214, 5.291, 11.088], [4.688, 10.034, 7.976], [5.934, 7.59, 9.301], [2.81, 6.689, 13.182], [0.983, 8.334, 10.096], [1.366, 6.656, 19.079], [10.065, 7.369, 7.956], [2.804, 2.816, 5.356], [7.881, 3.848, 8.552], [5.825, 10.218, 10.186], [6.64, 0.817, 11.038], [1.689, 9.894, 7.367], [1.978, 3.761, 7.633], [9.279, 5.265, 12.019], [4.357, 3.98, 12.165], [3.549, 8.567, 6.087], [7.71, 10.076, 8.024], [5.34, 9.632, 16.092], [1.898, 5.358, 13.486], [2.926, 2.761, 8.502], [8.186, 3.61, 5.338], [1.425, 3.113, 6.248], [3.732, 8.681, 10.085], [1.475, 9.851, 13.366], [6.794, 10.497, 12.469], [6.652, 6.141, 9.739], [8.11, 1.721, 14.941], [5.956, 9.259, 14.626], [10.381, 8.903, 11.153], [9.304, 6.249, 5.594], [7.235, 2.443, 6.012], [7.643, 9.903, 6.413], [7.726, 0.898, 5.721], [8.8, 3.852, 9.895], [1.845, 4.526, 12.071], [0.268, 4.088, 5.677], [0.856, 7.983, 5.779], [8.34, 4.87, 24.61], [9.586, 10.012, 19.108], [1.795, 3.117, 24.234], [3.074, 2.475, 16.238], [8.337, 1.37, 24.606], [0.324, 10.118, 22.849], [9.71, 8.367, 23.135], [4.153, 2.987, 19.082], [5.559, 3.239, 15.325], [0.322, 3.119, 22.847], [5.488, 8.329, 19.176], [9.454, 1.359, 20.897], [9.286, 6.61, 19.024], [3.047, 10.125, 22.651], [4.158, 8.418, 20.985], [1.796, 10.118, 24.236], [1.796, 6.616, 24.23], [7.047, 6.617, 24.238], [4.52, 4.88, 17.258], [2.848, 3.093, 20.537], [4.462, 8.37, 23.132], [2.964, 10.17, 20.548], [3.09, 8.37, 24.602], [8.066, 10.095, 20.556], [7.941, 6.552, 20.561], [6.902, 8.337, 20.714], [7.043, 3.117, 24.235], [6.197, 0.513, 16.539], [8.089, 3.156, 20.516], [0.175, 4.997, 19.101], [0.647, 1.369, 24.662], [4.146, 6.691, 19.116], [3.09, 4.867, 24.6], [9.71, 1.368, 23.135], [10.41, 1.347, 18.957], [5.899, 8.371, 24.662], [5.572, 3.117, 22.844], [5.57, 8.465, 17.133], [1.712, 1.38, 20.052], [1.09, 0.791, 17.305], [5.564, 1.372, 19.397], [3.049, 6.619, 22.646], [1.642, 4.089, 17.89], [5.575, 6.619, 22.848], [4.457, 1.367, 23.134], [0.649, 4.87, 24.66], [7.708, 7.959, 13.071], [8.298, 10.118, 22.651], [7.045, 10.118, 24.234], [9.708, 4.868, 23.135], [8.34, 8.368, 24.608], [5.398, 4.834, 19.217], [0.649, 8.365, 24.661], [2.801, 6.639, 20.503], [0.061, 8.217, 19.284], [6.931, 1.386, 20.875], [6.612, 6.52, 18.935], [1.645, 8.681, 20.44], [6.868, 4.818, 20.79], [8.297, 6.618, 22.652], [0.324, 6.617, 22.84], [5.898, 4.868, 24.659], [4.208, 1.363, 21.044], [1.628, 4.686, 20.547], [4.461, 4.868, 23.13], [5.896, 1.367, 24.661], [3.043, 3.113, 22.647], [3.089, 1.369, 24.61], [4.153, 4.866, 20.938], [8.294, 3.121, 22.65], [9.412, 8.314, 21.02], [5.576, 10.119, 22.842], [5.317, 8.158, 12.323], [8.002, 5.462, 14.596], [3.588, 7.777, 11.774], [9.328, 7.501, 15.151], [6.716, 10.168, 19.038], [6.953, 3.684, 13.025], [2.373, 0.872, 15.99], [1.145, 8.786, 14.558], [10.161, 5.7, 16.803], [10.172, 7.712, 12.203], [9.429, 4.909, 20.957], [8.301, 6.053, 16.49], [9.12, 6.659, 13.335], [8.119, 0.373, 16.263], [3.784, 10.108, 15.989], [9.666, 3.208, 19.089], [1.69, 0.744, 14.202], [6.651, 3.088, 19.001], [2.238, 6.402, 16.308], [2.889, 4.534, 16.562], [8.747, 1.467, 17.582], [0.721, 7.376, 15.818], [2.542, 4.445, 14.643], [7.811, 4.216, 16.698], [0.403, 8.448, 17.257], [4.178, 10.195, 19.0], [7.19, 3.47, 14.92]]}, "structure_after_r2SCAN": {"cell_angstrom": [10.5, 10.5, 30.0], "elements": "O O O Si O O Si Si O O O O O O Si O O Si Si O O O Si O O Si Si Si Si O O O Si Si O O O O O O O O O Si O Si O O O O O O Si Si Si O Si O Si O Si O O Si O Si Si O O O O O O O Hf O O O Hf O O O Hf O O O O Hf Hf Hf O Hf Hf Hf O Hf Hf O Hf O Hf Hf O O O Hf Hf O O O O O Hf O O O Hf O O O Hf Hf O Hf O Hf Hf O O O O O O O O O Hf O O O O O O O O O Nb O O O Nb O O O O Te Nb Te O O O O O Nb O Nb O O O O Nb", "tags": "001010111011001110000110000011110101011110001100110011000111111100001100212122211211121222112121112111212212211112122212222121111112221122221212111111111111111111111111111", "positions_angstrom": [[1.993, 1.491, 8.932], [4.124, 2.274, 7.535], [3.426, 6.116, 10.693], [9.264, 4.665, 6.011], [0.369, 10.104, 12.139], [5.684, 2.677, 5.504], [5.093, 9.101, 9.31], [3.18, 4.561, 11.133], [8.02, 1.049, 10.21], [8.797, 4.752, 7.565], [6.584, 4.88, 8.692], [0.341, 5.807, 9.786], [2.145, 7.383, 7.995], [10.11, 0.345, 8.687], [5.9, 3.868, 11.816], [9.015, 9.223, 10.328], [3.286, 3.577, 9.843], [0.971, 0.713, 7.924], [4.201, 2.12, 5.929], [4.209, 0.537, 5.567], [8.827, 8.846, 6.02], [2.778, 9.346, 12.547], [8.687, 10.416, 9.275], [0.707, 1.694, 6.642], [6.186, 9.282, 6.0], [2.077, 8.446, 6.762], [9.853, 7.606, 6.33], [4.667, 9.713, 6.388], [6.491, 8.997, 13.047], [6.057, 2.362, 11.123], [0.453, 5.964, 14.028], [8.251, 6.447, 9.952], [0.854, 7.152, 8.96], [9.372, 5.333, 10.389], [7.365, 2.613, 7.634], [6.194, 5.32, 11.077], [4.688, 10.034, 7.976], [5.955, 7.615, 9.295], [2.791, 6.717, 13.149], [0.978, 8.354, 10.076], [1.325, 6.691, 19.06], [10.065, 7.369, 7.956], [2.804, 2.816, 5.356], [7.881, 3.848, 8.552], [5.797, 10.255, 10.192], [6.636, 0.841, 11.041], [1.689, 9.894, 7.367], [1.978, 3.761, 7.633], [9.285, 5.242, 12.012], [4.328, 4.013, 12.151], [3.549, 8.567, 6.087], [7.71, 10.076, 8.024], [5.411, 9.653, 16.02], [1.884, 5.386, 13.454], [2.926, 2.761, 8.502], [8.186, 3.61, 5.338], [1.425, 3.113, 6.248], [3.723, 8.687, 10.045], [1.474, 9.884, 13.334], [6.803, 10.501, 12.458], [6.656, 6.156, 9.733], [8.203, 1.905, 14.901], [6.022, 9.186, 14.583], [10.373, 8.912, 11.138], [9.304, 6.249, 5.594], [7.235, 2.443, 6.012], [7.643, 9.903, 6.413], [7.726, 0.898, 5.721], [8.808, 3.846, 9.886], [1.818, 4.545, 12.046], [0.268, 4.088, 5.677], [0.856, 7.983, 5.779], [8.301, 4.918, 24.563], [9.57, 10.064, 19.074], [1.756, 3.165, 24.187], [3.046, 2.503, 16.196], [8.298, 1.418, 24.559], [0.285, 10.166, 22.802], [9.671, 8.415, 23.088], [4.129, 3.037, 19.04], [5.554, 3.191, 15.368], [0.283, 3.167, 22.8], [5.457, 8.382, 19.138], [9.426, 1.409, 20.847], [9.253, 6.658, 18.968], [3.008, 10.173, 22.604], [4.129, 8.466, 20.934], [1.757, 10.166, 24.189], [1.757, 6.664, 24.183], [7.008, 6.665, 24.191], [4.488, 4.924, 17.207], [2.825, 3.136, 20.494], [4.423, 8.418, 23.086], [2.934, 10.225, 20.499], [3.051, 8.418, 24.555], [8.042, 10.142, 20.508], [7.911, 6.597, 20.513], [6.87, 8.383, 20.665], [7.004, 3.165, 24.188], [6.343, 0.492, 16.415], [8.066, 3.197, 20.468], [0.146, 5.033, 19.052], [0.608, 1.417, 24.615], [4.114, 6.739, 19.066], [3.051, 4.915, 24.554], [9.671, 1.416, 23.088], [10.402, 1.388, 18.9], [5.86, 8.42, 24.616], [5.533, 3.165, 22.798], [5.572, 8.51, 17.1], [1.692, 1.424, 20.004], [1.116, 0.789, 17.268], [5.547, 1.42, 19.371], [3.01, 6.667, 22.6], [1.59, 4.128, 17.821], [5.536, 6.668, 22.801], [4.418, 1.415, 23.088], [0.61, 4.919, 24.613], [7.718, 7.949, 12.944], [8.259, 10.166, 22.604], [7.006, 10.166, 24.188], [9.669, 4.916, 23.088], [8.301, 8.416, 24.561], [5.377, 4.874, 19.165], [0.61, 8.413, 24.614], [2.781, 6.689, 20.454], [0.035, 8.26, 19.243], [6.906, 1.433, 20.842], [6.585, 6.566, 18.884], [1.623, 8.74, 20.373], [6.836, 4.862, 20.736], [8.258, 6.666, 22.605], [0.286, 6.665, 22.794], [5.859, 4.916, 24.612], [4.179, 1.409, 21.0], [1.592, 4.705, 20.487], [4.422, 4.916, 23.084], [5.857, 1.415, 24.614], [3.004, 3.162, 22.601], [3.05, 1.418, 24.564], [4.123, 4.915, 20.888], [8.255, 3.17, 22.604], [9.38, 8.354, 20.972], [5.537, 10.167, 22.795], [5.3, 8.177, 12.276], [7.95, 5.565, 14.597], [3.563, 7.796, 11.736], [9.315, 7.58, 15.071], [6.691, 10.225, 19.0], [6.886, 3.794, 13.074], [2.394, 0.883, 15.943], [1.162, 8.821, 14.531], [10.084, 5.781, 16.727], [10.203, 7.694, 12.16], [9.396, 4.96, 20.905], [8.236, 6.209, 16.457], [9.124, 6.666, 13.294], [8.237, 0.455, 16.092], [3.877, 10.192, 15.891], [9.639, 3.243, 19.039], [1.691, 0.78, 14.162], [6.638, 3.119, 18.957], [2.19, 6.421, 16.278], [2.863, 4.554, 16.518], [8.777, 1.479, 17.495], [0.698, 7.414, 15.784], [2.548, 4.474, 14.599], [7.668, 4.41, 16.73], [0.367, 8.486, 17.223], [4.149, 10.246, 18.951], [7.156, 3.571, 14.958]]}, "run_times": ["melt and quench of 2 cells with the learned potential PET-MAD, 64 runs (171 atoms): 3,088 to 7,959 s each on 4 vCPUs (AMD EPYC, Intel Xeon).", "r²SCAN relaxation, 128 runs (171 atoms): 127 to 1,144 s each on 16 vCPUs (AMD EPYC, Intel Xeon).", "HSE06 single point, 4 runs (171 atoms): 452 to 833 s each on 16 vCPUs (AMD EPYC, Intel Xeon)."]}